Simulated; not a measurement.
{"formula": "BaSrCaZn", "space_group": "P4mm", "property": "magnetic moments under pressure", "method": {"name": "r²SCAN, from cells of slightly less and more volume with the shape and atoms relaxed, at 0 K", "program": "dft", "known_error": "In our tests of r²SCAN on three strongly magnetic metals, the net moment's fall with pressure was within 12% of the measured one in two of them, but three times too small in YFe₂, and in 29 crystals whose d ln m/d ln V was 1 or more, another meta-GGA found no magnetic order in half, and typically differed by a factor of two in the rest."}, "caution": "Some of these results are doubtful; see the notes after them.", "structure": {"cell": {"a": 3.911, "c": 10.608}, "sites": [["Ba", "1a", 0, 0, 0], ["Sr", "1b", 0.5, 0.5, 0.3443], ["Ca", "1b", 0.5, 0.5, 0.6848], ["Zn", "1a", 0, 0, 0.5298]], "relaxed_in": "r²SCAN", "starting_structure": "a calculated one from the Alexandria database"}, "values": {"log_moment_slope_with_log_volume": -0.35, "hydrostatic_bulk_modulus_GPa": 16.8}, "ground_state": {"method": "r²SCAN", "program": "dft", "energy_above_hull_meV_per_atom": 62, "magnetic_order": "antiferromagnetic"}, "notes_on_the_results": {"notes": ["With 2% less and more volume (steps of 0.02 in ln V), and the shape and atoms relaxed, in the same magnetic order, the pressure changes by +0.35 and −0.32 GPa, which is a bulk modulus of 16.8 GPa. Each 1% of volume changes a by 0.34% and c by 0.32%.", "The integral of the spin density's size, which is 0.16 μB per atom, changes by +0.63% when squeezed and by −0.78% when stretched, so d ln m/d ln V is −0.35.", "Its elastic constants didn't settle whether the structure is mechanically stable, and these results are for it with its symmetry kept.", "The remaining notes are on the crystal's structure and ground state.", "Only some starts reach its moments, and DFT often gives such a metal moments that the real one lacks, so this one's may not be real."]}, "run_times": {"this_property": ["r²SCAN relaxation in a fixed cell, 8 runs (8 atoms, 320 k-points, spin-polarised): from 25 s (1 step) to 77 s (2 steps) on 16 vCPUs, summing to 6.2 min."]}}